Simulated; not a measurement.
{"film": "amorphous In–Ga–Mg oxide (In:Ga:Mg = 1:1:1)", "defect": "one added H", "series": "Added H atoms in amorphous In–Ga–Mg oxide (In:Ga:Mg = 1:1:1), from site to site", "method": "Plane-wave PAW DFT in our DFT code, at the one k-point (¼, ¼, ¼) and at the film's own fixed lattice. r²SCAN found the structures, with the middle of a smooth cutoff at 330 eV in the searches and then at 540 eV. HSE06, DD-PBE0 and HISS are single points at those structures, at 510 eV. DD-PBE0 has 1/ε∞ = 0.3 of exact exchange, by the film's calculated ε∞, and HISS is a double range-separated hybrid. An even number of electrons was relaxed without spin, and then tested for a lower magnetic state in r²SCAN, but in the hybrids only at saddles with a narrow gap. \"HSE06, relaxed\" is no single point, but has each structure converged again in HSE06. At each charge DFT relaxed starting structures about the site, and for a full shell that stayed there a learned potential proposed more. The lowest form at the site was taken, which needn't be the lowest in the cell. Where hops were searched, it then settled, step by step, into any lower minimum that it reaches with its electrons kept, either over less than 0.2 eV or, if that minimum is no hop away, by a way no higher than its lowest hop. Values are for the settled form unless they say otherwise. H was searched throughout one sphere, of radius 3.5 Å about an O, so its forms lie at different places. At +1 it's a hydroxyl. At −1 it was searched as H⁻ on metal, and separately as a hydroxyl beside two electrons that metals trap within 4.2 Å of the H, and a level takes the lower of those in each method unless it says otherwise. That second search mostly began by drawing two metals together as the O between them made way, or by making room for a lone pair on any Sn, Sb or Ge. It had no learned potential, hops or settling, so how fast its form arises is unknown, and charge 0 wasn't started from it. A hop moves an O or H by over 1.5 Å to another site, or changes what an H is bonded to. It keeps any trapped electrons at every minimum and saddle on its way, and in r²SCAN has a barrier back of at least 0.15 eV. Its barrier is r²SCAN's highest saddle over the start, with no zero-point energy or correction for images. Where it has several, those within 0.1 eV of that one were tested too, and some lower ones, as where its prefactor is large. Its rate adds the waiting time over any of them that lengthens the wait by a quarter or more in some method. An untested one may still be the slowest. A rate is along that one way, and counts no time in any minimum but the start. A hop's end may fall further. A single hop may be undone, so these aren't the activation energies of diffusion. Climbing-image nudged elastic bands (NEBs) ran towards the likeliest neighbouring minima. A saddle was sought at each hump, and any that converged was relaxed down both sides, until saddles, or NEBs with no hump, joined the two ends, or a few rounds had run. The lowest hops found are given, with each sort of end in turn. Rates are from harmonic transition-state theory with quantum modes and no thermal expansion, times Skodje and Truhlar's tunnelling factor for a parabolic barrier. A prefactor is one saddle's rate divided by exp(−barrier/kT), so it includes the zero-point energy, which the barrier leaves out. Every method's rate has r²SCAN's prefactor, in which any other mode within 15 cm⁻¹ of zero counts as 15. The modes are the whole cell's, at the lower cutoff. Structures and charges are r²SCAN's. A metal counts as bonded to O and to H within 2.65 and 2.45 Å for In, 2.35 and 2.2 Å for Ga and 2.65 and 2.45 Å for Mg. A bond to O is broken or made if it passes that by 0.15 Å on both sides. Coordinates are in Å from the O, the vacant site, the H or the middle of two H.", "film's_making": "The film is modelled by 6 cubic and periodic cells of 154 atoms, with no surface and no hydrogen of their own. They're fully oxidised (In at +3, Ga at +3, Mg at +2), so no cation dopes them, and they have no carriers. A learned potential cooled each from a melt, at 30 K/ps from 1,900 to 700 K, at no pressure. Its cations began mixed at random, and cells so small can't show whether they would separate. r²SCAN relaxed the cells to zero pressure, though a cube keeps a shear stress, mostly of 1 to 2 GPa, and aged them: it put a vacancy (neutral, and +2) or a proton at each O, or a hydride beside each metal atom, relaxed, undid that and relaxed again, and kept forms that were over 0.04 eV lower with no O–O or metal–metal bond. A wider search can still find lower ones. A sputtered or ALD film isn't made so, and its structure may differ.", "known_errors": "A random sample of defects was repeated, across some tens of amorphous oxides of In or Sn with various other cations. At the same structures, 55 r²SCAN barriers differed in VASP by 0.04 eV (root mean square; 5% of their mean). Against the RPA at the same structures, 227 barriers differed by 14% of their mean in r²SCAN, 8% in HSE06, 7% in DD-PBE0 and 18% in HISS (root mean squares). On average r²SCAN's were 7% lower, and HISS's 7% higher. The following tests are of the same methods in amorphous In–Ga–Zn oxides, and not in this film. At 34 sites r²SCAN's search was repeated with twice the effort and another seed. Of their 50 lowest barriers, 37 stayed within 0.05 eV. The rest moved by a median of 24%, and three several-fold, mostly as the defect began in another form. At the full cutoff and with opposite finite differences, 12 hops' r²SCAN prefactors moved by 0.08 of a decade (root mean square; 20%), but the harmonic approximation itself wasn't tested. Converged again in cells eight times as large, in r²SCAN at the lower cutoff, 61 barriers moved by 0.10 eV (root mean square; 12% of their mean), and most where the defect rearranges the film widely. Nine more had saddles whose filled level lay over r²SCAN's conduction edge or within 0.3 eV of it, and at least four of those ionised. Even with their electrons kept at the defect, the nine fell by 25% on average (17% in HSE06 at those structures), and two by over 75%. ", "lab_check": "Nothing that this method gives for defects in this film has been checked against measurements. Against six measured amorphous oxides with Sn or Mg, HSE06's gaps were on average 31% too narrow, and HISS's and DD-PBE0's 12 and 15% off (root mean squares). What follows is of the same method in oxides of In, Ga and Zn alone. We found no measurement of single hops in a film, or of H⁻'s, so only H⁺'s long-range diffusion was tested. For H⁺ in crystalline In₂O₃, HSE06's diffusivity at 450 °C was 6 times the measured one, within our bar of 30 times, but its activation energy was 44% (0.21 eV) too high, which misses our bar of 25%. In amorphous InGaZnO₄, HSE06's diffusivity (a geometric mean of eight cells) was off from four measured ones by a factor of 12 (from the logarithms' root mean square), within the bar of 30, being about 12 times too low at 100 °C and 19 times too high at 400. Its activation energy was 54% (0.44 eV) over the slope through those four, which misses the bar of 25%, and the other methods' were 46 to 68% over. The search was widened after the first comparison, in which HSE06 had a factor of 14 and 61%. The four are from one study, by way of a later paper's figure, of films rich in H whose ratio we took to be 1:1:1, and don't lie on one line: deuterium's slope up to 200 °C is 0.89 eV, and H's from 300 °C is 1.29. In crystalline ZnO, where we set no bar as measured slopes disagree, HSE06's diffusivity at 300 °C was about 85 times two measured ones, which traps may lower. Models of films' anneals and transistors' drift that were built on like calculations have missed their tests against measurements.", "cell": {"atoms": "In22 Ga22 Mg22 O88", "side_Å": 12.51, "film's_density_g/cm³": 5.2}, "site": "cell 5, site 85, an O that was chosen at random, apart from its cell's others", "charges": [{"charge": "+1", "start": {"hydrogen_is": "a hydroxyl", "hydrogen": [{"nearest_O_Å": 0.991, "next_O_Å": 1.6, "between_those_O_Å": 2.57, "nearest_O's_metals": "Mg at 1.97 Å (4 O), In at 2.14 Å (5 O)", "Bader_charge_e": 0.62}]}, "search": "20 relaxations at neighbouring places, 34 NEBs and 46 saddles", "hops": [{"hop": "the proton moves to another O", "saddles_on_the_way": 3, "at_the_highest": "H turns on its O", "H_moves_Å": [3.49], "film's_change": {"furthest_move": "Mg by 1.32 Å", "move_over_0.5_Å": "2 Mg, 1 Ga, 3 O and 1 In", "bonds_broken": "3 In–O, 1 Ga–O and 3 Mg–O", "bonds_made": "2 In–O, 2 Ga–O and 2 Mg–O"}, "saddle": {"its_unstable_mode_moves_most": "H", "hydrogen": [{"nearest_O_Å": 0.963, "next_O_Å": 2.38, "between_those_O_Å": 3.09, "nearest_O's_metals": "Mg at 2.09 Å (5 O), In at 2.13 Å (5 O)", "Bader_charge_e": 0.51}], "atoms_within_3.5_Å_of_the_moving_H_xyz": "H 0.00 0.00 0.00; O 0.43 -0.83 0.25; Ga -1.87 0.77 -0.92; Mg 2.16 0.27 0.64; O -0.50 0.91 -2.14; O 1.92 0.21 -1.50; O -2.39 -0.45 0.31; In -1.21 -2.13 0.65; O -1.43 2.22 0.12; Ga 0.80 -0.96 -2.52; O 2.00 2.30 0.42; Mg -1.45 1.93 2.04; In 1.12 2.28 -1.91; O 2.18 -0.34 2.54; O -0.27 -2.30 2.63", "imaginary_wavenumber_cm⁻¹": 303}, "end": {"hydrogen_is": "a hydroxyl", "hydrogen": [{"nearest_O_Å": 0.996, "next_O_Å": 1.74, "between_those_O_Å": 2.73, "nearest_O's_metals": "Mg at 2.00 Å (4 O), In at 2.19 Å (6 O), Mg at 2.31 Å (5 O)", "Bader_charge_e": 0.6}]}, "end_over_the_start_eV": {"r²SCAN": -0.73, "HSE06": -0.76, "DD-PBE0": -0.78, "HISS": -0.78, "HSE06, relaxed": -0.76}, "barrier_eV": {"r²SCAN": 0.53, "HSE06": 0.57, "DD-PBE0": 0.57, "HISS": 0.59, "HSE06, relaxed": 0.56}, "barrier's_range_across_methods": {"eV": 0.07, "percent_of_their_mean": 12}, "zero-point_change_eV": -0.06, "other_saddles_that_slow_it": [{"over_r²SCAN's_highest_eV": {"r²SCAN": -0.11, "HSE06": -0.15, "DD-PBE0": -0.15, "HISS": -0.15}, "imaginary_wavenumber_cm⁻¹": 96, "zero-point_change_eV": -0.02, "prefactor_THz": {"100 °C": 7.4, "250 °C": 7.0, "400 °C": 6.9}}, {"over_r²SCAN's_highest_eV": {"r²SCAN": -0.15, "HSE06": -0.08, "DD-PBE0": -0.02, "HISS": 0.09}, "imaginary_wavenumber_cm⁻¹": 1119, "zero-point_change_eV": -0.17, "prefactor_THz": {"100 °C": 7600.0, "250 °C": 1500.0, "400 °C": 690.0}}], "rates": {"100 °C": {"prefactor_THz": 130.0, "log10_of_the_rate_per_second": {"r²SCAN": 6.8, "HSE06": 6.4, "DD-PBE0": 6.3, "HISS": 5.9, "HSE06, relaxed": 6.5}, "range_in_decades": 0.9, "H's_rate_over_D's": 1.2}, "250 °C": {"prefactor_THz": 120.0, "log10_of_the_rate_per_second": {"r²SCAN": 8.6, "HSE06": 8.4, "DD-PBE0": 8.3, "HISS": 8.0, "HSE06, relaxed": 8.5}, "range_in_decades": 0.6, "H's_rate_over_D's": 1.1}, "400 °C": {"prefactor_THz": 120.0, "log10_of_the_rate_per_second": {"r²SCAN": 9.6, "HSE06": 9.4, "DD-PBE0": 9.4, "HISS": 9.1, "HSE06, relaxed": 9.5}, "range_in_decades": 0.4, "H's_rate_over_D's": 1.1}}, "notes": ["Its rates, and H's over D's (in r²SCAN), count the other saddles given too, while the barrier and the prefactor beside them are those of r²SCAN's highest alone. A height over it is from single points at both saddles, as the search left them, with spin tested only at a narrow gap. Relaxed HSE06 takes HSE06's."]}, {"hop": "the proton moves to another O", "saddles_on_the_way": 2, "H_moves_Å": [3.12], "film's_change": {"furthest_move": "Mg by 1.31 Å", "move_over_0.5_Å": "2 Mg, 4 O and 1 Ga", "bonds_broken": "1 In–O and 3 Mg–O", "bonds_made": "1 In–O, 3 Ga–O and 2 Mg–O"}, "saddle": {"its_unstable_mode_moves_most": "H", "hydrogen": [{"nearest_O_Å": 1.217, "next_O_Å": 1.24, "between_those_O_Å": 2.45, "nearest_O's_metals": "Mg at 2.04 Å (4 O), In at 2.11 Å (5 O), Ga at 2.23 Å (5 O)", "Bader_charge_e": 0.59}], "atoms_within_3.5_Å_of_the_moving_H_xyz": "H 0.00 0.00 0.00; O -0.66 0.77 0.66; O 0.58 -0.67 -0.87; Ga -0.06 0.86 -1.89; O 1.17 1.90 -0.76; Ga 0.79 -2.29 0.01; Mg 0.89 1.92 1.31; In -2.09 -0.64 1.33; O -1.57 -2.21 -0.02; O 1.16 -1.73 1.79; O -1.61 0.01 -2.54; Ga -2.30 2.08 -0.10; O -1.19 2.47 -1.55; Ga 0.78 -0.55 3.20", "imaginary_wavenumber_cm⁻¹": 875}, "end": {"hydrogen_is": "a hydroxyl", "hydrogen": [{"nearest_O_Å": 0.974, "next_O_Å": 2.24, "between_those_O_Å": 3.06, "nearest_O's_metals": "Ga at 1.97 Å (5 O), Mg at 2.30 Å (5 O), Ga at 2.34 Å (6 O)", "Bader_charge_e": 0.58}]}, "end_over_the_start_eV": {"r²SCAN": -0.42, "HSE06": -0.35, "DD-PBE0": -0.34, "HISS": -0.27, "HSE06, relaxed": -0.34}, "barrier_eV": {"r²SCAN": 0.75, "HSE06": 0.73, "DD-PBE0": 0.73, "HISS": 0.79, "HSE06, relaxed": 0.74}, "barrier's_range_across_methods": {"eV": 0.06, "percent_of_their_mean": 8}, "zero-point_change_eV": -0.09, "rates": {"100 °C": {"prefactor_THz": 8.4, "log10_of_the_rate_per_second": {"r²SCAN": 2.8, "HSE06": 3.1, "DD-PBE0": 3.1, "HISS": 2.3, "HSE06, relaxed": 2.9}, "range_in_decades": 0.8, "H's_rate_over_D's": 4.0}, "250 °C": {"prefactor_THz": 2.7, "log10_of_the_rate_per_second": {"r²SCAN": 5.2, "HSE06": 5.4, "DD-PBE0": 5.4, "HISS": 4.8, "HSE06, relaxed": 5.3}, "range_in_decades": 0.6, "H's_rate_over_D's": 2.6}, "400 °C": {"prefactor_THz": 1.6, "log10_of_the_rate_per_second": {"r²SCAN": 6.6, "HSE06": 6.7, "DD-PBE0": 6.7, "HISS": 6.3, "HSE06, relaxed": 6.6}, "range_in_decades": 0.4, "H's_rate_over_D's": 2.2}}}, {"hop": "the proton moves to another O", "saddles_on_the_way": 1, "H_moves_Å": [2.0], "film's_change": {"furthest_move": "Mg by 1.28 Å", "move_over_0.5_Å": "2 Mg and 4 O", "bonds_broken": "2 In–O and 3 Mg–O", "bonds_made": "1 In–O, 3 Ga–O and 2 Mg–O"}, "saddle": {"its_unstable_mode_moves_most": "Mg", "hydrogen": [{"nearest_O_Å": 0.97, "next_O_Å": 2.25, "between_those_O_Å": 2.69, "nearest_O's_metals": "Ga at 1.89 Å (4 O), Ga at 2.02 Å (5 O)", "Bader_charge_e": 0.6}], "atoms_within_3.5_Å_of_the_moving_H_xyz": "H 0.00 0.00 0.00; O -0.19 0.85 -0.42; O -0.75 -1.58 -1.42; Ga -1.59 0.17 -1.72; Ga 1.39 1.51 -1.19; O -0.35 -1.93 1.77; O -2.40 0.60 0.98; Mg -1.11 1.60 2.04; Ga -0.88 -2.71 0.09; O 2.02 0.24 -2.26; O 2.35 2.00 0.28; O 1.08 -3.30 0.07; O -2.56 1.93 -1.36"}, "end": {"hydrogen_is": "a hydroxyl", "hydrogen": [{"nearest_O_Å": 0.988, "next_O_Å": 1.84, "between_those_O_Å": 2.62, "nearest_O's_metals": "Ga at 1.88 Å (4 O), Mg at 2.06 Å (4 O), Ga at 2.20 Å (6 O)", "Bader_charge_e": 0.62}]}, "end_over_the_start_eV": {"r²SCAN": 0.47, "HSE06": 0.54, "DD-PBE0": 0.58, "HISS": 0.68, "HSE06, relaxed": 0.56}, "barrier_eV": {"r²SCAN": 0.83, "HSE06": 0.92, "DD-PBE0": 0.96, "HISS": 1.08, "HSE06, relaxed": 0.92}, "barrier's_range_across_methods": {"eV": 0.26, "percent_of_their_mean": 27}, "notes": ["It has no rates, as the start or the saddle has another imaginary mode, or the saddle none."]}]}, {"charge": "−1", "start": {"hydrogen_is": "H on metal", "hydrogen": [{"nearest_O_Å": 2.37, "its_metals": "Ga at 1.63 Å (4 O), Mg at 2.09 Å (4 O), Mg at 2.12 Å (4 O), Mg at 2.20 Å (4 O)", "Bader_charge_e": -0.59}]}, "search": "22 relaxations at neighbouring places, 16 NEBs and 23 saddles", "ionising": "It can give electrons to the conduction band, as it becomes a hydroxyl. In r²SCAN the lowest such way found has its top 1.22 eV over the start. That is only an upper bound, and has no rate, since the band lies well over its true edge at this k-point.", "hops": [{"hop": "H moves among the metals", "saddles_on_the_way": 2, "H_moves_Å": [3.08], "film's_change": {"furthest_move": "O by 1.08 Å", "move_over_0.5_Å": "2 O and 1 Mg", "bonds_broken": "1 Mg–O", "bonds_made": "1 Mg–O"}, "saddle": {"its_unstable_mode_moves_most": "H", "hydrogen": [{"nearest_O_Å": 2.201, "its_metals": "Ga at 1.53 Å (3 O), Mg at 2.20 Å (4 O)", "Bader_charge_e": -0.4}], "atoms_within_3.5_Å_of_the_moving_H_xyz": "H 0.00 0.00 0.00; Ga 1.44 0.29 0.41; O -1.01 0.63 1.85; Mg -1.76 -0.92 0.95; O -1.95 -0.85 -1.00; O 2.01 -0.74 -1.14; O 0.28 1.26 -2.57; O 2.07 2.03 0.10; In -2.08 1.05 -1.80; O 2.34 -0.17 1.94; Mg 1.43 -2.64 -0.73; Ga 1.61 2.26 -1.67; O -0.95 -2.05 2.33; Ga -1.88 2.16 1.65; O -2.31 2.43 -0.12; In 0.97 -0.67 -3.25", "imaginary_wavenumber_cm⁻¹": 157}, "end": {"hydrogen_is": "H on metal", "hydrogen": [{"nearest_O_Å": 2.325, "its_metals": "Ga at 1.68 Å (4 O), Ga at 1.89 Å (4 O)", "Bader_charge_e": -0.48}]}, "end_over_the_start_eV": {"r²SCAN": 0.21, "HSE06": 0.2, "DD-PBE0": 0.21, "HISS": 0.23, "HSE06, relaxed": 0.22}, "barrier_eV": {"r²SCAN": 0.65, "HSE06": 0.61, "DD-PBE0": 0.58, "HISS": 0.5, "HSE06, relaxed": 0.63}, "barrier's_range_across_methods": {"eV": 0.15, "percent_of_their_mean": 26}, "zero-point_change_eV": 0.01, "rates": {"100 °C": {"prefactor_THz": 3.2, "log10_of_the_rate_per_second": {"r²SCAN": 3.8, "HSE06": 4.3, "DD-PBE0": 4.7, "HISS": 5.8, "HSE06, relaxed": 4.0}, "range_in_decades": 2.0, "H's_rate_over_D's": 1.3}, "250 °C": {"prefactor_THz": 3.6, "log10_of_the_rate_per_second": {"r²SCAN": 6.3, "HSE06": 6.7, "DD-PBE0": 7.0, "HISS": 7.8, "HSE06, relaxed": 6.5}, "range_in_decades": 1.5, "H's_rate_over_D's": 1.2}, "400 °C": {"prefactor_THz": 3.9, "log10_of_the_rate_per_second": {"r²SCAN": 7.8, "HSE06": 8.0, "DD-PBE0": 8.3, "HISS": 8.9, "HSE06, relaxed": 7.9}, "range_in_decades": 1.1, "H's_rate_over_D's": 1.2}}}, {"hop": "from H on metal to a hydroxyl", "saddles_on_the_way": 2, "H_moves_Å": [1.79], "film's_change": {"furthest_move": "Ga by 1.56 Å", "move_over_0.5_Å": "1 Ga, 3 O and 1 Mg", "bonds_broken": "2 Ga–O", "bonds_made": "1 In–O, 1 Ga–O and 2 Mg–O"}, "saddle": {"its_unstable_mode_moves_most": "H", "hydrogen": [{"nearest_O_Å": 1.41, "next_O_Å": 2.7, "between_those_O_Å": 2.92, "nearest_O's_metals": "Mg at 1.99 Å (5 O), Mg at 1.99 Å (4 O), In at 2.12 Å (5 O)", "its_metals": "Ga at 1.64 Å (3 O)", "Bader_charge_e": -0.05}], "atoms_within_3.5_Å_of_the_moving_H_xyz": "H 0.00 0.00 0.00; O 0.76 -0.69 -0.96; Ga 0.07 0.88 1.38; Mg 0.34 -2.53 -0.32; Ga 0.42 2.38 -1.06; O -0.86 1.45 -2.11; O 0.93 2.48 0.73; O 1.27 0.14 2.58; O -2.78 -0.68 -0.55; In -0.14 -0.49 -2.87; Mg 2.61 -0.02 -1.29; O -1.73 0.87 2.20; Mg -2.75 -0.75 1.38; O 2.16 2.01 -1.62", "imaginary_wavenumber_cm⁻¹": 923}, "end": {"hydrogen_is": "a hydroxyl", "hydrogen": [{"nearest_O_Å": 0.969, "next_O_Å": 2.67, "between_those_O_Å": 3.21, "nearest_O's_metals": "Mg at 2.01 Å (4 O), Mg at 2.08 Å (5 O), In at 2.34 Å (6 O)", "Bader_charge_e": 0.55}], "trapped_electrons": {"of_the_highest_filled_level": "Ga with 3 O has 19% (and gains 0.62 e), Ga with 4 O has 15% (and gains 0.51 e)", "closest_of_those_metals": "Ga–Ga at 2.48 Å, against 2.97 in the perfect film"}}, "end_over_the_start_eV": {"r²SCAN": -0.2, "HSE06": -0.3, "DD-PBE0": -0.31, "HISS": -0.31, "HSE06, relaxed": -0.29}, "barrier_eV": {"r²SCAN": 1.11, "HSE06": 1.1, "DD-PBE0": 1.12, "HISS": 1.15, "HSE06, relaxed": 1.11}, "barrier's_range_across_methods": {"eV": 0.05, "percent_of_their_mean": 5}, "zero-point_change_eV": -0.07, "rates": {"100 °C": {"prefactor_THz": 150.0, "log10_of_the_rate_per_second": {"HSE06": -0.6, "DD-PBE0": -1.0, "HISS": -1.4, "HSE06, relaxed": -0.8}, "range_in_decades": 0.7, "H's_rate_over_D's": 3.1}, "250 °C": {"prefactor_THz": 72.0, "log10_of_the_rate_per_second": {"HSE06": 3.3, "DD-PBE0": 3.1, "HISS": 2.8, "HSE06, relaxed": 3.2}, "range_in_decades": 0.5, "H's_rate_over_D's": 2.1}, "400 °C": {"prefactor_THz": 53.0, "log10_of_the_rate_per_second": {"HSE06": 5.5, "DD-PBE0": 5.3, "HISS": 5.1, "HSE06, relaxed": 5.4}, "range_in_decades": 0.4, "H's_rate_over_D's": 1.8}}, "notes": ["At the saddle, in r²SCAN, the highest filled level lies over the conduction edge or within 0.3 eV of it, so in a larger cell the band may take its electrons."]}]}], "note_on_the_runs": "A run of rough relaxations has up to four, with the time of all and the steps of the longest.", "run_times": ["rough r²SCAN relaxations of a search, in our DFT code, 12 runs (155 atoms): 185 to 1,364 s each on 4 vCPUs (AMD EPYC, Intel Xeon).", "rough r²SCAN bands, with their saddles and descents, in our DFT code, 50 runs (155 atoms): 250 to 6,358 s each on 4 vCPUs (AMD EPYC, Intel Xeon).", "r²SCAN saddle search and single point, in our DFT code, 6 runs (155 atoms): 167 to 846 s each on 8 vCPUs (AMD EPYC, Intel Xeon).", "single points in HSE06, DD-PBE0, HISS, with the search for lower states, in our DFT code, 10 runs (155 atoms): 36 to 112 s each on one H100.", "HSE06 saddle search and single point, in our DFT code, 5 runs (155 atoms): 27 to 50 s each on one H100.", "r²SCAN relaxation and single point, in our DFT code, 5 runs (155 atoms): 142 to 440 s each on 8 vCPUs (AMD EPYC, Intel Xeon).", "HSE06 relaxation and single point, in our DFT code, 5 runs (155 atoms): 20 to 27 s each on one H100.", "the whole cell's rough r²SCAN force constants, by finite differences, in our DFT code, 9 runs (155 atoms): 161 to 211 s each on one H100.", "single points in r²SCAN, HSE06, DD-PBE0, HISS, with the search for lower states, in our DFT code, 3 runs (155 atoms): 37 to 40 s each on one H100."]}